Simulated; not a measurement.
{"formula": "Ba2Sr5B4S13", "space_group": "C2/c", "property": "elastic stiffness", "method": {"name": "r²SCAN, from the stresses under strains of about 1% with the atoms relaxed, at 0 K", "program": "dft", "known_error": "In our tests of r²SCAN on semiconductors and insulators without moments, the bulk modulus was typically 6% from the measured one (167 crystals), and the shear modulus 4%, mostly too high (57)."}, "notes": ["The constants are the independent ones, in Voigt's notation, with x along a and y in the plane of a and b.", "The first three moduli are a polycrystal's, as Hill's means of Reuss's and Voigt's bounds, and they give the sound speeds and the Debye temperature. The hydrostatic bulk modulus is a single crystal's, in the limit of zero pressure. The minimum conductivity is Cahill's estimate of what vibrations alone would carry in the same solid fully disordered, at high temperature, and isn't the crystal's.", "An elastically stable crystal can still have unstable vibrations.", "The remaining notes are on the crystal's structure and ground state.", "The gap in r²SCAN is typically 20 to 30% too narrow, by our tests."], "values": {"bulk_modulus_GPa": 38.2, "shear_modulus_GPa": 21.8, "young_modulus_GPa": 54.9, "poisson_ratio": 0.26, "elastically_stable": true, "elastic_constants_GPa": {"C11": 68.7, "C12": 24.3, "C13": 22.0, "C22": 64.0, "C23": 24.1, "C33": 70.1, "C44": 19.4, "C55": 26.6, "C66": 20.0, "C15": -3.7, "C25": 0.6, "C35": 4.2, "C46": 0.0}, "density_g_per_cm3": 3.39, "hydrostatic_bulk_modulus_GPa": 38.2, "bulk_modulus_bounds_GPa": [38.2, 38.2], "shear_modulus_bounds_GPa": [21.5, 22.0], "universal_anisotropy_index": 0.12, "bulk_over_shear_modulus": 1.75, "young_moduli_along_x_y_z_GPa": [55.9, 51.2, 57.4], "linear_compressibilities_along_x_y_z_per_TPa": [8.59, 9.19, 8.43], "longitudinal_sound_speed_km_per_s": 4.45, "transverse_sound_speed_km_per_s": 2.53, "mean_sound_speed_km_per_s": 2.82, "debye_temperature_K": 291, "minimum_lattice_thermal_conductivity_W_per_m_K": 0.64}, "structure": {"cell": {"a": 9.906, "b": 23.454, "c": 9.888, "beta": 90.11}, "sites": [["Ba", "4e", 0, 0.0089, 0.25], ["Ba", "4e", 0, 0.3297, 0.25], ["Sr", "4e", 0, 0.5018, 0.25], ["Sr", "8f", 0.1071, 0.1715, 0.9754], ["Sr", "8f", 0.2259, 0.3273, 0.6432], ["B", "8f", 0.0981, 0.3831, 0.9275], ["B", "8f", 0.1785, 0.1151, 0.6508], ["S", "4e", 0, 0.1997, 0.25], ["S", "8f", 0.0494, 0.4186, 0.5058], ["S", "8f", 0.0947, 0.0777, 0.5141], ["S", "8f", 0.1023, 0.3044, 0.9321], ["S", "8f", 0.1811, 0.194, 0.6486], ["S", "8f", 0.2333, 0.4213, 0.8442], ["S", "8f", 0.2471, 0.0799, 0.7983]], "relaxed_in": "r²SCAN", "starting_structure": "a calculated one from the Materials Project"}, "ground_state": {"method": "r²SCAN", "program": "dft", "energy_above_hull_meV_per_atom": 0, "magnetic_order": "none"}, "run_times": {"this_property": ["r²SCAN relaxation in a fixed cell for the elastic constants, 9 runs (48 atoms, 3×3×3 k-mesh): from 45 s (5 steps) to 2.2 min (6 steps) on 16 vCPUs, summing to 14 min."]}}